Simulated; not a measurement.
{"material": "amorphous As₁₂Te₅₀S₃₈", "nominal_atomic_percent": {"As": 12.0, "S": 38.0, "Te": 50.0}, "how_its_cells_were_made": "A learned potential (a NEP) cooled 6 melts of about 100 atoms (starting temperature 1200 K) at 0.7 K/ps, under 0.3 GPa, and another, PET-MAD, annealed them. VASP, in r²SCAN+rVV10 without spin, then relaxed each glass's atoms and volume at 0 K. The melts were cooled under a load, which was chosen to bring six trial glasses near their measured densities. So fast a quench leaves more disorder than a real glass has, and the composition may really crystallise or unmix.", "cell": "Number 5 of 6. One cell's values scatter about the glass's.", "atoms_in_the_cell": {"As": 12, "S": 38, "Te": 50}, "structure": {"method": "A learned potential's quench, last relaxed in r²SCAN+rVV10 by our DFT code.", "cubic_cell_side_angstrom": 14.655, "positions_angstrom": {"As": [[2.24, 4.52, 12.09], [1.3, 8.39, 3.77], [5.32, 12.37, 8.82], [13.92, 4.28, 13.86], [6.76, 4.73, 7.45], [3.64, 12.12, 5.82], [13.71, 4.39, 6.73], [14.03, 6.83, 8.75], [0.13, 11.2, 2.82], [10.16, 14.16, 9.71], [2.09, 4.59, 2.28], [6.77, 1.45, 8.57]], "S": [[12.6, 10.46, 3.1], [3.47, 3.93, 3.95], [1.64, 6.35, 8.9], [12.07, 5.22, 12.8], [1.13, 10.05, 12.92], [11.27, 7.71, 10.45], [0.4, 6.18, 13.96], [8.84, 10.44, 3.87], [12.79, 8.53, 3.69], [0.6, 9.74, 9.27], [3.99, 10.02, 6.66], [9.09, 8.45, 3.6], [1.21, 3.56, 6.97], [14.05, 6.59, 6.43], [3.5, 7.79, 3.86], [13.21, 4.73, 8.98], [9.27, 0.55, 11.57], [0.17, 2.1, 3.8], [2.06, 12.75, 7.41], [4.24, 14.26, 9.78], [12.35, 0.13, 9.86], [1.84, 13.86, 3.75], [3.1, 3.31, 10.41], [1.09, 10.44, 4.74], [1.03, 9.41, 1.72], [6.2, 1.67, 14.37], [5.49, 10.42, 12.28], [5.49, 13.14, 6.71], [7.27, 4.79, 5.22], [10.54, 12.15, 10.79], [1.73, 1.01, 4.65], [0.3, 3.4, 11.99], [7.5, 12.66, 9.15], [0.8, 2.69, 1.95], [12.62, 4.57, 3.89], [8.87, 2.06, 7.99], [1.96, 6.65, 10.88], [5.44, 2.89, 7.4]], "Te": [[10.56, 2.54, 12.0], [5.16, 4.67, 10.56], [8.13, 10.89, 6.24], [8.56, 1.67, 0.51], [13.08, 14.41, 5.95], [6.13, 12.84, 0.18], [13.44, 7.2, 1.54], [7.09, 7.39, 2.61], [5.42, 5.52, 0.16], [1.92, 11.14, 10.84], [4.19, 8.37, 11.41], [11.35, 13.66, 2.08], [5.92, 0.0, 12.68], [3.73, 13.63, 1.92], [3.5, 7.58, 13.94], [7.99, 14.38, 2.8], [2.32, 13.98, 12.52], [12.59, 1.32, 13.46], [12.53, 1.56, 7.91], [7.67, 6.86, 10.86], [9.74, 6.82, 14.05], [7.93, 4.06, 1.65], [7.38, 8.19, 14.63], [11.35, 9.04, 14.62], [6.79, 8.37, 8.69], [0.23, 13.32, 10.67], [13.06, 10.81, 9.55], [8.76, 0.88, 5.78], [2.75, 0.3, 7.99], [0.66, 13.48, 0.08], [4.93, 6.65, 7.46], [13.3, 7.04, 11.73], [4.58, 10.51, 14.55], [10.51, 13.25, 6.09], [2.52, 5.19, 5.76], [10.96, 13.12, 14.01], [5.15, 9.39, 4.63], [9.85, 9.15, 7.48], [6.94, 2.66, 11.0], [8.24, 11.44, 11.45], [11.03, 2.81, 4.62], [5.49, 0.54, 3.51], [9.21, 10.93, 14.32], [3.59, 3.46, 0.48], [12.27, 10.49, 6.9], [9.62, 5.17, 5.3], [11.7, 1.76, 1.47], [11.4, 5.31, 1.82], [13.85, 11.35, 13.63], [9.95, 5.81, 9.74]]}}, "density": {"method": "The volume that VASP's r²SCAN+rVV10 gave after the learned potential's quench.", "known_error": "It was about 4% under the measured density in 32 chalcogenide glasses and films.", "g_per_cm3": 4.48}, "thermal_conductivity": {"method": "Calculated by the harmonic theory of Allen and Feldman, in r²SCAN+rVV10 without spin, by our plane-wave PAW DFT code. That relaxed the cell's atoms again at its volume, to 0.003 eV/Å, and found its force constants by perturbation theory, at 300 eV and Γ. They were interpolated to 4×4×4 wavevectors, with the long-ranged forces of the Born charges. A mode's diffusivity sums its couplings to the others by the heat flux, and we gave that sum's delta function a Gaussian's standard deviation of 0.36 meV, which is four spacings of the lower half of the modes. The modes have Bose–Einstein statistics, and the structure is frozen at every temperature. Anharmonicity, the long free paths of sound waves, any electrons' heat and a film's interfaces are left out.", "known_error": "It usually reads low, and it failed its check on changes. For about 35 chalcogenide glasses and films at room temperature, it gave a median of about 0.75 of the measured value, and 0.6 to 1.15 for eight in ten. Most bulk selenides read about 0.7, as did Ge₂Sb₂Te₅, the best-measured film, while one laboratory's films and two Te-rich glasses mostly read high. It followed the changes among bulk Ge–Ga–Se glasses, but among like tellurides it did worse than assuming none. Other temperatures are unchecked, and many such glasses soften or crystallise below 600 K.", "at_300_k_w_per_m_k": 0.135, "along_x_y_and_z_at_300_k_w_per_m_k": [0.148, 0.128, 0.13], "by_temperature_w_per_m_k": {"100 K": 0.125, "150 K": 0.131, "200 K": 0.133, "250 K": 0.135, "300 K": 0.135, "400 K": 0.136, "500 K": 0.136, "600 K": 0.137}}, "dielectric_response": {"method": "Perturbation theory in r²SCAN+rVV10 by our DFT code, on one shifted k-point, with the ions' part from the harmonic modes at Γ. One soft mode can dominate that part in a cell.", "known_error": "These weren't checked against measurements, and defect levels in a quenched cell's gap can inflate them. In 99 chalcogenide cells the electronic constant was a median 6% above that of a method in VASP, and the static one 9%. In this cell, the program warned that the k-points may be too few for this response.", "electronic_dielectric_constant": 11.7, "static_dielectric_constant": 22.3, "mean_born_charges_e": {"As": 2.21, "S": -1.45, "Te": 0.57}}, "run_times": ["r²SCAN+rVV10 relaxation, perturbation theory with a field and Allen–Feldman sums in our DFT code (100 atoms): 792 s on 16 vCPUs (AMD EPYC)."]}